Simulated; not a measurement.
{"reaction": "[Ge(C₃H₂O₄)(OH)₄]²⁻ + C₃H₄O₄ ⇌ [Ge(C₃H₂O₄)₂(OH)₂]²⁻ + 2 H₂O", "what": "Exchange of hydroxide, oxide or water for C₃H₄O₄, to give Ge(IV) with 2 × malonate, at a net charge of −2", "ligand": {"name": "malonate", "as_a_neutral_molecule": "C₃H₄O₄", "SMILES_without_its_movable_protons,_and_with_its_donors_numbered": "[O-:1]C(=[O:2])CC([O-:3])=[O:4]"}, "about": "An equilibrium in water at 25 °C and infinite dilution, of the sort that decides what wet etches, cleans and polishes dissolve and keep in solution. A complex here has one central atom, and is given in its lowest form found, with whatever number of bound waters that has. Ions and ligands are crossed to fill series, so many of these species would really precipitate, polymerise or react further, or form too slowly to be seen, and none of that is considered.", "series": ["Exchange of hydroxide, oxide or water for C₃H₄O₄, to give M(IV) with 2 × malonate, at a net charge of −2", "Exchange of hydroxide, oxide or water for L, with a charge of 0, to give Ge(IV) with 2 × L, at a net charge of −2", "Exchange of hydroxide, oxide or water for C₃H₄O₄, to give Ge(IV) with n × malonate, at a net charge of −2", "Exchange of hydroxide, oxide or water for C₃H₄O₄, to give Ge(IV) with 2 × malonate, at a net charge of q"], "method": {"solvent": "There are two models of the water, both inside a continuum. The fuller one gives each solute 12 explicit outer waters, beyond any that are bound to its centre. The other has no outer waters. The continuum has no hydrogen bonds, and hydrates small or highly charged ions too weakly, so without outer waters a reaction that neutralises charge is often too favourable by many powers of ten.", "structures": "The learned potential OrbMol-v2, with a cheap continuum and corrections from DFT, searched the number of bound waters, the donors, the protons' places, the shape and the conformation. The lowest forms were then relaxed in B3LYP-D4 by PySCF, in C-PCM water with SMD's radii, with def2-SVP on H to F, def2-TZVP on heavier atoms (less the main groups' f functions), and diffuse functions on N, chalcogens and halogens. They were ranked by their free energy in ωB97M-V, the main method, less 8 kJ/mol for each bound water, which is our estimate of its gain from outer waters. The lowest was given outer waters, as were any close second and any likely form with one or two more bound waters, which may last only among outer ones. The lowest of those was then taken, by that method and the potential's vibrations, or by DFT's own where those were in doubt. It's used in every method. The model with no outer waters uses the form from which that cluster was begun, which needn't be its own lowest. Except under its clusters, a species is described below as it is with no outer waters.", "outer_waters": "The learned potential searched about 250 arrangements of the outer waters on that form, and B3LYP-D4 relaxed the whole of the likeliest cluster in which the solute keeps its protons and ligands. Its vibrations are from one-sided differences of DFT's forces, less the potential's estimate of their anharmonic error. A solute X has the chemical potential of X(H₂O)₁₂, less that of (H₂O)₁₂ at a twelfth of the liquid's concentration. One minimum so stands for the liquid's many arrangements. Bound waters may come off as it relaxes, which leaves more than 12 outer ones, and those further ones are subtracted at water's own chemical potential. The solute's conformation isn't searched again among the waters, so it may keep an inner hydrogen bond that they would really open. A free ligand, or an ion with only water's ligands, usually has the mean of two or three independent searches. Any CCSD(T) value with outer waters is ωB97M-V's, plus what CCSD(T) changes in the reaction without them, in which each proton is for this counted as H₃O⁺ less H₂O. There is none if a species has another form among the waters.", "free_energies": "All methods share the terms for nuclear motion: a rigid rotor with B3LYP-D4's unscaled harmonic vibrations, from differences of its forces, with Grimme's free-rotor entropy for modes under about 100 cm⁻¹. Small imaginary wavenumbers, which waters' nearly free turns often give, count as real. The terms include the spin's multiplicity and the symmetry number, which for a complex and its clusters is that of its donors on the nearest ideal polyhedron, halved if it's chiral and its ligand isn't. A linear complex has the whole molecule's, if that is larger. Other forms, conformers and orbital degeneracy aren't counted. Solutes are at 1 mol/L, and water is the pure liquid.", "open_forms": "Where one of the free ligand's lowest forms was closed by a hydrogen bond from an acidic OH, its open conformers were searched too, and the lowest was also given outer waters, unless it lay far higher.", "energies": "Final energies are single points by PySCF, in the def2-TZVPD basis with density fitting, in SMD's continuum of water at 25 °C, with SMD18's radii for Br and I and at least 2 Å for each metal. Elements past Kr have def2's scalar-relativistic core potentials, and there is no other relativity, no spin–orbit coupling and no counterpoise correction. The second continuum is C-PCM, with 1.2 times the van der Waals radii (1.32 Å for H, and at least 2.4 Å for metals) and no surface tensions. The values in a vacuum are on the same structures. There most ions with two or more negative charges don't bind their last electrons, which only the basis holds in.", "water": "With outer waters, a water molecule's chemical potential is the step from (H₂O)₁₂ to (H₂O)₁₃, by the means of about 16 searches of each. Without them, it's that of one molecule in the continuum, at 55.34 mol/L.", "properties": "Charges, spins and Wiberg's bond orders are of ωB97M-V's orbitals in SMD, in intrinsic atomic orbitals that are built on the free atoms' Hartree–Fock orbitals. The frontier levels are that calculation's too, where the lowest empty one is often a diffuse state, and the dipole is about the centre of mass.", "tests": "Of 464 species that were searched again with twice the starts, 13 came out over 14 kJ/mol lower with outer waters, which is 2.5 powers of ten in a constant, and 13 as much higher. The largest fall was 25 kJ/mol. Of 925 searches of outer waters on ions that had several, 1 ended over 25 kJ/mol above their middle one, or the lower of two. Such a stray is left out, but wouldn't be noticed in a complex with a ligand, which nearly always has only one. In 189 reactions with no outer waters, ωB97M-V/def2-QZVPPD was 2.9 kJ/mol from the main method on average (4.2% of their free energies' mean size). In 189 reactions with no outer waters, ωB97M-V by Psi4 was 0.9 kJ/mol from the main method on average (1.3% of their free energies' mean size).", "runs": "The runs below include those on rival forms, whose warnings needn't apply to the forms that are used."}, "doubts": ["Some of these results are doubtful; see the notes after them."], "results": [{"model": "with 12 outer waters", "equation": "[Ge(C₃H₂O₄)(OH)₄]²⁻ + C₃H₄O₄ ⇌ [Ge(C₃H₂O₄)₂(OH)₂]²⁻ + 2 H₂O", "known_error": "We found too few measured constants of this sort to check it. As a rough guide, this is the check of our binding constants. Against 553 binding constants that were measured, or follow from measured constants, ωB97M-V's values with 12 outer waters were 2.5 powers of ten off on average (50% of their mean size), with a mean error of +1.8.", "scatter": "Independent searches of one solute's outer waters scatter by about 6 kJ/mol, which here is a standard deviation of about 1.5 in the value.", "log₁₀ K of exchange": {"ωB97M-V": 8.4, "PBE0-D3(BJ)": 8.5, "r²SCAN-D4": 8.7}, "agreement": "The 3 methods agree in sign, and span 0.3, or 4% of ωB97M-V's value. They share the structures and the model of the water, whose errors aren't in that spread."}, {"model": "with no outer waters", "equation": "[Ge(C₃H₂O₄)(OH)₄]²⁻ + C₃H₄O₄ ⇌ [Ge(C₃H₂O₄)₂(OH)₂]²⁻ + 2 H₂O", "known_error": "We found too few measured constants of this sort to check it. As a rough guide, this is the check of our binding constants. Against 553 binding constants that were measured, or follow from measured constants, ωB97M-V's values with no outer waters were 9.3 powers of ten off on average (185% of their mean size), with a mean error of +9.3.", "log₁₀ K of exchange": {"ωB97M-V": 9.8, "PBE0-D3(BJ)": 9.2, "r²SCAN-D4": 9.7, "LC-ωPBE-D3(BJ)": 10.4}, "agreement": "The 4 methods agree in sign, and span 1.2, or 12% of ωB97M-V's value. They share the structures and the model of the water, whose errors aren't in that spread.", "in_another_continuum": {"ωB97M-V in C-PCM": 10.3}}], "free_energy's_parts_kJ_per_mol": {"ωB97M-V energy in a vacuum": -97.1, "ωB97M-V SMD solvation": 50.6, "B3LYP-D4 nuclear motion, with spin and symmetry": -9.6, "total with no outer waters": -56.1, "ωB97M-V change to the model with outer waters": 8.3, "total with 12 outer waters": -47.7}, "species": [{"species": "[Ge(C₃H₂O₄)(OH)₄]²⁻", "spin": "singlet", "coordination_number": 5, "shape": "trigonal bipyramidal", "opposite_each_other": ["OH and carboxyl O of C₃H₂O₄"], "bonds_to_the_centre": [{"donor": "carboxyl O of C₃H₂O₄", "B3LYP-D4_lengths_Å": [2.149], "ωB97M-V_bond_orders": [0.32]}, {"donor": "OH", "B3LYP-D4_lengths_Å": [1.79, 1.798, 1.807, 1.837], "ωB97M-V_bond_orders": [0.75, 0.73, 0.71, 0.65]}], "ωB97M-V_charges_e": {"Ge": 1.71, "C₃H₂O₄": -1.6, "OH, on average": -0.53}, "most_positive_proton": {"on": "O", "ωB97M-V_charge_e": 0.402, "B3LYP-D4_bond_length_Å": 0.97}, "ωB97M-V_levels_eV": {"highest filled": -9.537, "lowest empty": 0.822}, "ωB97M-V_dipole_D": 10.8, "ωB97M-V_SMD_solvation_energy_kJ_per_mol": -781.0, "B3LYP-D4_zero_point_energy_kJ_per_mol": 286.9, "symmetry_number": 3, "searched": {"relaxations by the learned potential": 440, "constitutions ranked by DFT": 30, "forms that DFT began to relax": 9}, "its_clusters_with_outer_waters": [{"hydrogen_bonds_given_to_the_outer_waters": 2, "hydrogen_bonds_taken_from_them": 9, "ωB97M-V_charge_on_them_e": -0.49, "B3LYP-D4_bonds_to_the_centre_Å": {"carboxyl O of C₃H₂O₄": [2.219], "OH": [1.781, 1.79, 1.799, 1.834]}, "ωB97M-V_chemical_potential_less_that_with_no_outer_waters_kJ_per_mol": -12.8}]}, {"species": "C₃H₄O₄", "spin": "singlet", "the_ligands'_movable_protons_are_on": {"carboxyl O": 2}, "most_positive_proton": {"on": "O", "ωB97M-V_charge_e": 0.434, "B3LYP-D4_bond_length_Å": 0.977}, "ωB97M-V_most_negative_donor's_charge_e": -0.59, "ωB97M-V_levels_eV": {"highest filled": -10.992, "lowest empty": 0.852}, "ωB97M-V_dipole_D": 4.01, "ωB97M-V_SMD_solvation_energy_kJ_per_mol": -56.5, "B3LYP-D4_zero_point_energy_kJ_per_mol": 200.4, "symmetry_number": 1, "searched": {"relaxations by the learned potential": 352, "constitutions ranked by DFT": 2, "forms that DFT began to relax": 8}, "other_forms": [{"form": "C₃H₄O₄", "spin": "singlet", "the_ligands'_movable_protons_are_on": {"carboxyl O": 2}, "conformation": "closed by a hydrogen bond from an acidic OH to another of its oxygens", "free_energy_above_it_with_no_outer_waters_kJ_per_mol": {"ωB97M-V": -3.6, "PBE0-D3(BJ)": -7.9, "r²SCAN-D4": -8.0, "LC-ωPBE-D3(BJ)": -5.3}}], "forms_compared_with_outer_waters": {"about": "Each is from its own search, and as DFT left it. Their free energies are by ωB97M-V and the learned potential's vibrations, and are unsure by about 10 kJ/mol. ", "forms": [{"form": "C₃H₄O₄", "spin": "singlet", "the_ligands'_movable_protons_are_on": {"carboxyl O": 2}, "free_energy_kJ_per_mol": 0}, {"form": "C₃H₄O₄", "spin": "singlet", "the_ligands'_movable_protons_are_on": {"carboxyl O": 2}, "conformation": "closed by a hydrogen bond from an acidic OH to another of its oxygens", "free_energy_kJ_per_mol": 7}]}, "its_clusters_with_outer_waters": [{"hydrogen_bonds_given_to_the_outer_waters": 2, "hydrogen_bonds_taken_from_them": 4, "ωB97M-V_charge_on_them_e": 0.11, "ωB97M-V_chemical_potential_less_that_with_no_outer_waters_kJ_per_mol": 4.6}, {"hydrogen_bonds_given_to_the_outer_waters": 2, "hydrogen_bonds_taken_from_them": 5, "ωB97M-V_charge_on_them_e": 0.05, "ωB97M-V_chemical_potential_less_that_with_no_outer_waters_kJ_per_mol": -3.6}, {"hydrogen_bonds_given_to_the_outer_waters": 2, "hydrogen_bonds_taken_from_them": 3, "ωB97M-V_charge_on_them_e": 0.13, "ωB97M-V_chemical_potential_less_that_with_no_outer_waters_kJ_per_mol": 4.9}]}, {"species": "[Ge(C₃H₂O₄)₂(OH)₂]²⁻", "spin": "singlet", "coordination_number": 6, "shape": "octahedral", "opposite_each_other": ["OH and carboxyl O of C₃H₂O₄", "OH and carboxyl O of C₃H₂O₄", "carboxyl O of C₃H₂O₄ and carboxyl O of C₃H₂O₄"], "bonds_to_the_centre": [{"donor": "carboxyl O of C₃H₂O₄", "B3LYP-D4_lengths_Å": [1.941, 1.943, 1.945, 1.96], "ωB97M-V_bond_orders": [0.46, 0.47, 0.46, 0.46]}, {"donor": "OH", "B3LYP-D4_lengths_Å": [1.835, 1.841], "ωB97M-V_bond_orders": [0.65, 0.65]}], "ωB97M-V_charges_e": {"Ge": 1.68, "C₃H₂O₄, on average": -1.31, "OH, on average": -0.53}, "most_positive_proton": {"on": "O", "ωB97M-V_charge_e": 0.393, "B3LYP-D4_bond_length_Å": 0.968}, "ωB97M-V_levels_eV": {"highest filled": -9.993, "lowest empty": 0.827}, "ωB97M-V_dipole_D": 6.71, "ωB97M-V_SMD_solvation_energy_kJ_per_mol": -725.3, "B3LYP-D4_zero_point_energy_kJ_per_mol": 360.5, "symmetry_number": 1.0, "searched": {"relaxations by the learned potential": 308, "constitutions ranked by DFT": 26, "forms that DFT began to relax": 9}, "B3LYP-D4_harmonic_wavenumbers_cm⁻¹": "43 48 54 82 100 115 155 156 179 200 225 240 250 258 273 280 286 302 308 350 354 436 440 448 450 550 559 585 606 645 646 734 738 811 818 912 931 951 962 967 970 985 991 1172 1180 1299 1304 1323 1337 1375 1383 1391 1423 1642 1645 1667 1684 3055 3060 3162 3166 3806 3806", "B3LYP-D4_atoms_Å": "Ge 0.000 0.000 0.000; O -0.244 0.912 -1.698; C -0.999 1.929 -1.983; O -1.038 2.401 -3.122; C -1.875 2.521 -0.893; C -1.285 2.599 0.504; O -0.557 1.611 0.930; O -1.527 3.574 1.219; H -2.762 1.867 -0.818; H -2.218 3.514 -1.200; O 0.374 -1.556 -1.106; C -0.299 -2.663 -1.189; O 0.071 -3.591 -1.912; C -1.551 -2.813 -0.342; C -2.457 -1.597 -0.268; O -1.910 -0.433 -0.090; O -3.681 -1.729 -0.342; H -1.210 -3.014 0.689; H -2.125 -3.681 -0.684; O 0.219 -0.892 1.595; O 1.759 0.513 -0.094; H 2.217 0.218 0.706; H -0.621 -0.971 2.071", "its_clusters_with_outer_waters": [{"hydrogen_bonds_given_to_the_outer_waters": 1, "hydrogen_bonds_taken_from_them": 9, "ωB97M-V_charge_on_them_e": -0.53, "B3LYP-D4_bonds_to_the_centre_Å": {"carboxyl O of C₃H₂O₄": [1.909, 1.924, 1.948, 1.951], "OH": [1.842, 1.848]}, "ωB97M-V_chemical_potential_less_that_with_no_outer_waters_kJ_per_mol": -20.6}], "the_first_cluster's_B3LYP-D4_atoms_Å": "Ge 0.000 0.000 0.000; O -0.594 1.222 -1.396; C -1.325 2.282 -1.289; O -1.557 2.999 -2.273; C -1.943 2.638 0.050; C -1.109 2.376 1.285; O -0.235 1.426 1.271; O -1.279 3.054 2.309; H -2.850 2.017 0.154; H -2.266 3.685 0.040; O 0.142 -1.302 -1.389; C -0.527 -2.409 -1.501; O -0.257 -3.224 -2.388; C -1.624 -2.714 -0.500; C -2.473 -1.545 -0.035; O -1.895 -0.413 0.209; O -3.689 -1.691 0.137; H -1.117 -3.108 0.399; H -2.266 -3.508 -0.894; O 0.453 -1.132 1.381; O 1.750 0.454 -0.380; H 2.096 1.068 0.286; H -0.277 -1.212 2.040; O -1.468 -1.071 3.389; H -1.103 -0.252 3.807; H -1.378 -1.757 4.067; O 3.550 -0.705 -4.216; H 3.070 0.048 -3.786; H 3.098 -1.513 -3.878; O 2.058 0.204 3.167; H 1.561 -0.324 2.492; H 2.535 -0.451 3.699; O 2.367 1.393 -2.924; H 2.077 1.087 -2.033; H 1.555 1.708 -3.384; O -3.005 5.231 2.358; H -2.397 4.457 2.345; H -2.964 5.560 3.267; O 0.126 2.283 -4.338; H -0.517 2.561 -3.640; H 0.318 3.090 -4.839; O 2.510 -2.969 -2.952; H 1.537 -3.042 -2.856; H 2.812 -2.575 -2.100; O -0.262 1.242 4.363; H -0.569 1.926 3.732; H 0.608 0.951 4.005; O -5.052 -4.055 -0.343; H -5.500 -4.254 0.492; H -4.544 -3.230 -0.162; O 3.507 -1.655 -0.692; H 2.902 -0.883 -0.579; H 4.294 -1.314 -1.174; O 5.569 -0.806 -2.362; H 5.886 0.096 -2.202; H 4.919 -0.723 -3.107; O 1.885 -3.409 0.846; H 1.304 -2.641 1.064; H 2.587 -2.994 0.308"}], "notes_on_the_results": {"doubts": ["[Ge(C₃H₂O₄)(OH)₄]²⁻: Other clusters with outer waters were dropped as DFT relaxed them (in 2 attempts, a ligand came off the centre), so any that lasted may be untypical."]}, "run_times": ["a search by a learned potential (OrbMol-v2, with a cheap continuum), with single points and forces by B3LYP-D4 in C-PCM water in PySCF, 3 runs (21 to 29 atoms): 242 to 988 s each on 16 vCPUs (AMD EPYC).", "relaxation of the likeliest forms by B3LYP-D4 in C-PCM water, in PySCF, 2 runs (18 to 21 atoms): 288 to 634 s each on 8 vCPUs (Intel Xeon).", "a search by a learned potential (OrbMol-v2, with a cheap continuum), with single points by B3LYP-D4 in C-PCM water in PySCF, 2 runs (3 to 11 atoms): 18 to 197 s each on 8 vCPUs (AMD EPYC).", "relaxation of the likeliest forms by B3LYP-D4 in C-PCM water, in PySCF, 3 runs (3 to 11 atoms): 17 to 144 s each on 4 vCPUs (AMD EPYC).", "vibrations by B3LYP-D4 in C-PCM water, in PySCF, 3 runs (3 to 11 atoms): 5 to 209 s each on 4 vCPUs (AMD EPYC).", "def2-TZVPD single points in PySCF, in four functionals in SMD water, and in ωB97M-V also in C-PCM and a vacuum, 8 runs (3 to 18 atoms): 11 to 692 s each on 4 vCPUs (AMD EPYC, Intel Xeon).", "vibrations by B3LYP-D4 in C-PCM water, in PySCF, 2 runs (18 to 23 atoms): 391 to 1,210 s each on 16 vCPUs (AMD EPYC, Intel Xeon).", "a search for forms with more bound waters by a learned potential (OrbMol-v2, with a cheap continuum), with single points by B3LYP-D4 in C-PCM water in PySCF (21 atoms): 63 s on 8 vCPUs (AMD EPYC).", "a search of outer waters by a learned potential (OrbMol-v2, with a cheap continuum), 8 runs (47 to 59 atoms): 768 to 1,721 s each on 32 vCPUs (AMD EPYC).", "relaxation with outer waters by B3LYP-D4 in C-PCM water, in PySCF, 7 runs (47 to 54 atoms): 398 to 2,296 s each on 16 vCPUs (AMD EPYC, Intel Xeon).", "vibrations with outer waters by B3LYP-D4 in C-PCM water, in PySCF, 10 runs (47 to 59 atoms): 1,729 to 4,179 s each on 32 vCPUs (AMD EPYC, Intel Xeon).", "def2-TZVPD single points in PySCF, in three functionals in SMD water, 2 runs (54 to 59 atoms): 877 to 1,981 s each on 32 vCPUs (AMD EPYC).", "a search by a learned potential (OrbMol-v2, with a cheap continuum), with single points and forces by B3LYP-D4 in C-PCM water in PySCF (11 atoms): 156 s on 8 vCPUs (AMD EPYC).", "def2-TZVPD single points in PySCF, in three functionals in SMD water, 6 runs (47 atoms): 655 to 1,094 s each on 16 vCPUs (AMD EPYC, Intel Xeon).", "relaxation of the likeliest forms by B3LYP-D4 in C-PCM water, in PySCF (26 atoms): 891 s on 16 vCPUs (AMD EPYC).", "def2-TZVPD single points in PySCF, in four functionals in SMD water, and in ωB97M-V also in C-PCM and a vacuum, 4 runs (23 atoms): 685 to 1,448 s each on 8 vCPUs (AMD EPYC, Intel Xeon).", "relaxation with outer waters by B3LYP-D4 in C-PCM water, in PySCF (59 atoms): 1,675 s on 32 vCPUs (AMD EPYC)."]}